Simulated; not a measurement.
{"formula": "C26H39Cl2N2O4Sc", "space_group": "C2", "property": "relaxed structure and formation energy", "method": {"name": "r²SCAN+rVV10", "program": "dft", "known_error": "On molecular and organic crystals with hydrogen in our tests, none with a Hubbard U, it put 14 formation energies 0.1 eV per atom below their measured enthalpies, and made volumes 5% too small, on average. Its competing phases and elements may have used any of our builds. Put on one zero, their energies agreed within 0.13 meV per atom in nine of ten, but about one magnetic run in fifty ended in another state."}, "notes": ["The hull is built from a list of measured and predicted phases of these elements, in the same method. Most of those were relaxed by a learned potential and then loosely by DFT, which in a few left the potential's cell as it was.", "In our tests the cohesive energies of 22 transition metals missed by 0.4 eV per atom on average, and a compound carries its elements' errors in proportion.", "The formation energy leaves out zero-point energy, which matters with so much hydrogen.", "The cohesive energy is relative to free atoms, and not to free molecules.", "An organic compound can lie far above the hull and still keep, since its bonds change only over high barriers.", "The groups are judged by their atoms' distances, and leave out bonds to metals.", "A label such as H1 counts that element's sites, in the structure's order.", "Our list of phases has no other structure of this formula, so none was compared.", "In a crystal of molecules, the gap in r²SCAN+rVV10 was typically 35 to 45% narrower than by G₀W₀ in our tests."], "values": {"formation_energy_eV_per_atom": -0.288, "energy_above_hull_meV_per_atom": 182, "cohesive_energy_eV_per_atom": 4.6, "band_gap_eV": 3.25, "gap_is_direct": false, "least_direct_gap_eV": 3.26, "density_g_per_cm3": 1.45, "volume_Å3_per_atom": 8.67, "magnetic_order": "none", "covalent_groups_of_non_metals_per_formula_unit": {"C18H23N2O2": 1, "C4H8O": 2}, "dimensions_of_bonding": 0, "is_polar": true, "nearest_neighbours_Å": {"H–C": 1.08, "N–C": 1.29, "C–O": 1.34, "C–C": 1.39, "Sc–C": 2.27, "Sc–Cl": 2.45}, "neighbours": {"N": "2 C at 1.29 and 1.47 Å (106° apart) and 1 Sc at 2.41 Å", "H1, H2, H3, H4, H5, H6, H7, H8, H9, H10, H11, H12, H13, H14, H15, H16, H17, H18, H19 and H20": "1 C at 1.08 to 1.10 Å", "Sc": "1 C at 2.27 Å, 2 O at 2.38 Å, 2 N at 2.41 Å and 2 Cl at 2.45 Å [ScCO₂N₂Cl₂ pentagonal bipyramid]", "C1 and C5": "1 H at 1.08 to 1.09 Å and 2 C at 1.39 to 1.40 Å (C–C–C 119 to 120°)", "C2": "2 C at 1.39 Å (116° apart) and 1 Sc at 2.27 Å", "C3, C10 and C12": "2 H at 1.09 to 1.10 Å (108 to 110° apart), 1 O at 1.44 to 1.46 Å and 1 C at 1.52 to 1.54 Å (O–C–C 103 to 106°)", "C4": "3 C (1 at 1.39, 1 at 1.40 and 1 at 1.45 Å)", "C6": "1 N at 1.29 Å, 1 O at 1.34 Å and 1 C at 1.45 Å", "C7 and C13": "2 H at 1.09 Å (108° apart) and 2 C at 1.52 to 1.54 Å (C–C–C 103 to 105°)", "C8 and C9": "3 H at 1.09 Å and 1 C at 1.52 to 1.53 Å", "C11": "1 H at 1.09 Å, 1 N at 1.47 Å and 2 C at 1.53 and 1.54 Å", "C14": "1 H at 1.09 Å and 3 C (1 at 1.52, 1 at 1.53 and 1 at 1.54 Å)", "O1": "2 C at 1.44 and 1.45 Å (106° apart) and 1 Sc at 2.38 Å", "O2": "2 C at 1.34 and 1.46 Å (105° apart)", "Cl": "1 Sc at 2.45 Å"}, "lowest_mixture_of_other_formulas": [{"formula": "CH4", "space_group": "I-43m", "share_of_atoms": 0.439, "formation_energy_eV_per_atom": -0.258, "structure_is_from": "the Materials Project"}, {"formula": "C", "share_of_atoms": 0.264}, {"formula": "NH4Cl", "space_group": "P-43m", "share_of_atoms": 0.162, "formation_energy_eV_per_atom": -0.706, "structure_is_from": "the Materials Project"}, {"formula": "Sc(OH)3", "space_group": "R-3", "share_of_atoms": 0.095, "formation_energy_eV_per_atom": -2.1, "structure_is_from": "the Materials Project"}, {"formula": "H2O", "space_group": "R-3", "share_of_atoms": 0.041, "formation_energy_eV_per_atom": -1.067, "structure_is_from": "the Materials Project"}], "energy_above_that_mixture_meV_per_atom": 182}, "structure": {"cell": {"a": 11, "b": 14.118, "c": 8.283, "beta": 94}, "sites": [["N", "4c", 0.0993, -0.0025, 0.7716], ["H", "2a", 0, 0.6213, 0], ["H", "4c", 0.0208, 0.1789, 0.3614], ["H", "4c", 0.0338, 0.5167, 0.1909], ["H", "4c", 0.0706, 0.2758, 0.2491], ["H", "4c", 0.0607, 0.6548, 0.3871], ["H", "4c", 0.0651, 0.3712, 0.6202], ["H", "4c", 0.0966, 0.7085, 0.7832], ["H", "4c", 0.0922, 0.3185, 0.9948], ["H", "4c", 0.1001, 0.9513, 0.4255], ["H", "4c", 0.1171, 0.4327, 0.3097], ["H", "4c", 0.1188, 0.0934, 0.5785], ["H", "4c", 0.1217, 0.5708, 0.5282], ["H", "4c", 0.1433, 0.2738, 0.5444], ["H", "4c", 0.1634, 0.4627, 0.1151], ["H", "4c", 0.2037, 0.6746, 0.4922], ["H", "4c", 0.2102, 0.232, 0.0222], ["H", "4c", 0.2313, 0.3854, 0.8177], ["H", "4c", 0.2211, 0.6209, 0.202], ["H", "4c", 0.2123, 0.7737, 0.2352], ["H", "4c", 0.2415, 0.4382, 0.5267], ["Sc", "2a", 0, 0.0585, 0], ["C", "2a", 0, 0.6979, 0], ["C", "2a", 0, 0.898, 0], ["C", "4c", 0.0101, 0.2366, 0.7185], ["C", "4c", 0.0511, 0.8458, 0.8789], ["C", "4c", 0.0531, 0.7469, 0.877], ["C", "4c", 0.1002, 0.9062, 0.758], ["C", "4c", 0.1059, 0.3027, 0.6525], ["C", "4c", 0.1258, 0.4908, 0.224], ["C", "4c", 0.1447, 0.6205, 0.4337], ["C", "4c", 0.1475, 0.2667, 0.9339], ["C", "4c", 0.1678, 0.0346, 0.6387], ["C", "4c", 0.1712, 0.9495, 0.524], ["C", "4c", 0.2055, 0.312, 0.7921], ["C", "4c", 0.2056, 0.5702, 0.2982], ["O", "4c", 0.0679, 0.1944, 0.8622], ["O", "4c", 0.1474, 0.8689, 0.6276], ["Cl", "4c", 0.1935, 0.0683, 0.1656]], "relaxed_in": "r²SCAN+rVV10", "before_relaxation": {"source": "a measured one from the Crystallography Open Database", "space_group": "C2", "cell": {"a": 11.265, "b": 14.374, "c": 8.434, "beta": 94.12}, "sites": [["N", "4c", 0.101, 0, 0.7748], ["H", "2a", 0, 0.6421, 0], ["H", "4c", 0.0105, 0.187, 0.3561], ["H", "4c", 0.0569, 0.5158, 0.1702], ["H", "4c", 0.0576, 0.2701, 0.256], ["H", "4c", 0.068, 0.639, 0.3833], ["H", "4c", 0.0711, 0.3577, 0.6231], ["H", "4c", 0.0849, 0.7228, 0.7976], ["H", "4c", 0.1046, 0.3086, 0.9957], ["H", "4c", 0.1134, 0.9561, 0.4442], ["H", "4c", 0.1178, 0.4433, 0.2888], ["H", "4c", 0.1271, 0.0859, 0.5888], ["H", "4c", 0.1291, 0.5689, 0.506], ["H", "4c", 0.1419, 0.2701, 0.5681], ["H", "4c", 0.1733, 0.4645, 0.1275], ["H", "4c", 0.1916, 0.6634, 0.4708], ["H", "4c", 0.2103, 0.2365, 0.0026], ["H", "4c", 0.2109, 0.3787, 0.819], ["H", "4c", 0.2174, 0.6152, 0.2112], ["H", "4c", 0.2253, 0.7855, 0.2259], ["H", "4c", 0.2495, 0.4429, 0.5078], ["Sc", "2a", 0, 0.061, 0], ["C", "2a", 0, 0.7068, 0], ["C", "2a", 0, 0.9037, 0], ["C", "4c", 0.0126, 0.2349, 0.7211], ["C", "4c", 0.049, 0.8518, 0.8807], ["C", "4c", 0.0506, 0.7548, 0.8786], ["C", "4c", 0.0986, 0.9113, 0.7621], ["C", "4c", 0.1062, 0.2988, 0.6573], ["C", "4c", 0.1317, 0.4908, 0.2124], ["C", "4c", 0.1428, 0.614, 0.4254], ["C", "4c", 0.1476, 0.2648, 0.9338], ["C", "4c", 0.1699, 0.0345, 0.6438], ["C", "4c", 0.1726, 0.9502, 0.5329], ["C", "4c", 0.1991, 0.313, 0.7967], ["C", "4c", 0.2059, 0.5676, 0.2918], ["O", "4c", 0.0674, 0.1938, 0.8649], ["O", "4c", 0.1455, 0.8721, 0.6342], ["Cl", "4c", 0.1879, 0.07, 0.1679]]}}, "measured": ["Measured at an unlisted temperature: a = 11.265 Å, b = 14.374 Å, c = 8.434 Å and β = 94.12° (Inorganic Chemistry, 2013; COD 4334086). The relaxed volume is 5.8% smaller. In the measured cell, the relaxed fractional coordinates put every atom but H within 0.14 Å of its measured place, and every H within 0.33 Å. A measured place of H is often rough, above all where it was found with X-rays, which hardly see H and put it too near the atom that it is bonded to."], "notes_on_the_results": {"notes": ["DFT reaches this structure both by itself and after a learned potential has taken the relaxation's first steps. No distortion of lower symmetry was looked for, except any that an order of spins or orbitals brings, so the crystal may be unstable against one.", "Its volume ends 6% smaller than in the measured structure from which it began. The calculation leaves out thermal and zero-point expansion.", "The strongest bonds, judged by their lengths, form separate ScC₂₆O₄N₂H₃₉Cl₂ groups, and the shortest contact between those is H–H at 2.18 Å. Between atoms other than H it is C–C at 3.31 Å.", "The formation energy is relative to N₂ molecules, H₂ molecules, hcp Sc (ferromagnetic in r²SCAN+rVV10, unlike the real metal; the moments lower that metal by about 40 meV per Sc atom), graphite, O₂ molecules and Cl₂ molecules.", "No moments survive from a start with parallel spins.", "The band gap is indirect, from Γ to a point near k = (0.6, 0, 0.27). The least direct gap lies at Γ. Here k is in the reciprocal axes of the conventional cell."]}, "run_times": {"relaxation_and_ground_state": ["The learned potential PET-MAD, first guess at the structure, which DFT may not use (74 atoms): 38 s on 4 vCPUs (Intel Xeon).", "r²SCAN+rVV10 single point, 2 runs (74 atoms, 16 k-points, spin-polarised): 22 to 26 s each on 16 vCPUs.", "r²SCAN+rVV10 relaxation, 3 runs (74 atoms): from 27 s (12 k-points, 10 steps) to 60 s (75 k-points, 2 steps) on 16 vCPUs, summing to 2.1 min.", "r²SCAN+rVV10 single point with band energies, 2 runs (74 atoms, 24 k-points): 29 s (bands at 45 k-points) and 43 s (bands at 40 k-points) on 16 vCPUs (AMD EPYC).", "Together these used 68 vCPU-minutes."]}}